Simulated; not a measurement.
{"series": "MoF5* + BH2* → MoF4* + BH2F* on Mo(110)", "what_changes": "the layer that covers the face", "about": "These values are gathered from the members' own records, and the series may have further members that aren't given here. A pair of members is compared in the methods that have both. The methods disagree on it if two put it in opposite orders, each by more than any stated margin, and it's otherwise too close to tell if one is within that margin. Signs are counted likewise. A percentage is null where the mean size is within the margin. Agreement between methods doesn't show that they're right.", "quantities": [{"quantity": "the top above the reactants, in eV", "methods_and_checks": ["Plane-wave PAW DFT. rev-vdW-DF2 made the structures and vibrations, from starts that learned potentials proposed, and r²SCAN+rVV10, optB88-vdW and RPBE are single points on those structures. optB88-vdW is close kin to rev-vdW-DF2, so their agreement shows little. RPBE has no dispersion, so it binds large fragments too weakly, to the slab and to each other. A star marks what is adsorbed. Energies are electronic, with no zero-point energy unless they say so. PET-MAD ran with D3 dispersion. A covered cell keeps its whole layer, and no barrier to getting through that is counted. Against 15 barriers of small molecules on Ru, Rh, Ir and NiAl, derived from measurements (three are those of functionals that match molecular beams, one of them RPBE), the mean absolute error was 0.41 eV (46% of the mean size) in rev-vdW-DF2, 0.50 (55%) in r²SCAN+rVV10, 0.35 (39%) in optB88-vdW and 0.16 (18%) in RPBE. On average rev-vdW-DF2 put the 7 from the gas 0.56 eV (77%) too low, the 5 splittings on the surface 0.29 eV (31%) too low and the 3 recombinations 0.28 eV (22%) too high. In rev-vdW-DF2, 29 differences between them of over 0.2 eV (0.87 on average) were 58% off, and 86% had the right sign. So rev-vdW-DF2 missed our pass mark (0.2 eV and 25%, with differences under 50% off and 85% right in sign). RPBE met it. Trends between faces are barely tested. No measured case had a halogen, a precursor or a large ligand, or was on Mo or a silicide. That check is of clean faces. Among spectators only two values were checked, water's binding among O on Ru and CO's barrier to burning among O on Rh (with 0.44 of a layer, against the measured 0.5), and the mean absolute error was 0.18 eV (20% of the mean size) in rev-vdW-DF2, 0.33 (37%) in r²SCAN+rVV10, 0.18 (21%) in optB88-vdW and 0.27 (30%) in RPBE. These are too few for a pass."], "members": [{"member": "none", "rev-vdW-DF2": 0.79, "r²SCAN+rVV10": 0.83, "optB88-vdW": 0.78, "RPBE": 0.84}, {"member": "B*, 26 in the cell, or 23.2 a nm²", "note": "On the lowest proposed path DFT couldn't converge this step's saddle, so the barrier is only an estimate, which may be too high or too low. Its own record lists doubts.", "rev-vdW-DF2": 0.75, "r²SCAN+rVV10": 0.72, "optB88-vdW": 0.78, "RPBE": 0.92}], "agreement": {"margin": 0.05, "all methods but RPBE": {"on_each_member's_sign": {"agree": 2, "disagree": 0}, "on_each_pair's_order": {"agree": 0, "disagree": 0, "too_close_to_tell": 1}}, "all methods": {"on_each_member's_sign": {"agree": 2, "disagree": 0}, "on_each_pair's_order": {"agree": 0, "disagree": 1}}, "r²SCAN+rVV10 against rev-vdW-DF2": {"on_each_member's_sign": {"agree": 2, "disagree": 0}, "on_each_pair's_order": {"agree": 0, "disagree": 0, "too_close_to_tell": 1}, "mean_difference": 0.005, "mean_absolute_difference_as_percent_of_the_mean_size": 4.5, "mean_absolute_difference_in_changes_between_members_as_percent_of_their_mean_size": null}, "optB88-vdW against rev-vdW-DF2": {"on_each_member's_sign": {"agree": 2, "disagree": 0}, "on_each_pair's_order": {"agree": 0, "disagree": 0, "too_close_to_tell": 1}, "mean_difference": 0.01, "mean_absolute_difference_as_percent_of_the_mean_size": 2.6, "mean_absolute_difference_in_changes_between_members_as_percent_of_their_mean_size": null}, "RPBE against rev-vdW-DF2": {"on_each_member's_sign": {"agree": 2, "disagree": 0}, "on_each_pair's_order": {"agree": 0, "disagree": 0, "too_close_to_tell": 1}, "mean_difference": 0.11, "mean_absolute_difference_as_percent_of_the_mean_size": 14.3, "mean_absolute_difference_in_changes_between_members_as_percent_of_their_mean_size": null}}}]}